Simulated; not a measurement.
{"series": "The resistance of the Σ53 (6-41)[11-2] symmetric tilt boundary in cubic conductors", "what_changes": "the conductor, and with it any crystal structure and the boundary's lowest form, such as which element lies on its plane", "about": "These values are gathered from the members' own records, and the series may have further members that aren't given here. A pair of members is compared in the methods that have both. The methods disagree on it if two put it in opposite orders, each by more than any stated margin, and it's otherwise too close to tell if one is within that margin. Signs are counted likewise. A percentage is null where the mean size is within the margin. Agreement between methods doesn't show that they're right.", "quantities": [{"quantity": "the specific resistance at 300 K, in fΩ m²", "methods_and_checks": [{"for": ["Cu (fcc)", "Al (fcc)", "Mo (bcc)", "Rh (fcc)"], "about": "Landauer transmission from plane-wave DFT, in r²SCAN, PBEsol and LAK (the meta-GGA of Lebeda, Aschebrock and Kümmel), across one flat, ordered boundary that r²SCAN relaxed from potentials' proposals. The resistance leaves out the perfect crystals' ballistic one. This method missed its lab check. As a share of what measured polycrystals show for each boundary crossed, which is itself uncertain by up to twofold, the median resistance of clean coincidence boundaries was about 90% in Al, 20% in Cu and 20% in Ni. Against less certain measurements it was about 50% in Au and 80% in Mo. Aluminium's coherent twin resisted 9 times as much as in its one measurement, in each of two programs. Earlier studies by this method missed too, as real boundaries in bulk metals resisted more than the calculated ones."}, {"for": ["CoAl (CsCl type)"], "about": "The resistance leaves out the perfect crystals' ballistic one. We found no usable measurement of the resistance of a boundary or fault in such a compound. On elemental metals' clean boundaries this method missed its lab check, as in earlier studies, since real polycrystals resisted up to several times as much."}, {"for": ["Ir (fcc)", "Ta (bcc)", "W (bcc)"], "about": "Landauer transmission from plane-wave DFT, in r²SCAN, PBEsol, LAK (the meta-GGA of Lebeda, Aschebrock and Kümmel) and PBEsol+SOC (with spin–orbit coupling), across one flat, ordered boundary that r²SCAN relaxed from potentials' proposals. The resistance leaves out the perfect crystals' ballistic one. This method missed its lab check. As a share of what measured polycrystals show for each boundary crossed, which is itself uncertain by up to twofold, the median resistance of clean coincidence boundaries was about 90% in Al, 20% in Cu and 20% in Ni. Against less certain measurements it was about 50% in Au and 80% in Mo. Aluminium's coherent twin resisted 9 times as much as in its one measurement, in each of two programs. Earlier studies by this method missed too, as real boundaries in bulk metals resisted more than the calculated ones."}, {"for": ["IrAl (CsCl type)"], "about": "Landauer transmission from plane-wave DFT, in r²SCAN, PBEsol, LAK (the meta-GGA of Lebeda, Aschebrock and Kümmel) and PBEsol+SOC (with spin–orbit coupling), across one flat, ordered boundary that r²SCAN relaxed from potentials' proposals. The resistance leaves out the perfect crystals' ballistic one. We found no usable measurement of the resistance of a boundary or fault in such a compound. On elemental metals' clean boundaries this method missed its lab check, as in earlier studies, since real polycrystals resisted up to several times as much."}, {"for": ["RhAl (CsCl type)", "RuAl (CsCl type)", "TiN (rock salt)"], "about": "Landauer transmission from plane-wave DFT, in r²SCAN, PBEsol and LAK (the meta-GGA of Lebeda, Aschebrock and Kümmel), across one flat, ordered boundary that r²SCAN relaxed from potentials' proposals. The resistance leaves out the perfect crystals' ballistic one. We found no usable measurement of the resistance of a boundary or fault in such a compound. On elemental metals' clean boundaries this method missed its lab check, as in earlier studies, since real polycrystals resisted up to several times as much."}], "members": [{"member": "Cu (fcc)", "note": "The bicrystal in which it was searched was distorted even in its grains' middles, so thicker grains may have another form.", "r²SCAN": 0.0961, "PBEsol": 0.0959, "LAK": 0.0994}, {"member": "Al (fcc)", "r²SCAN": 0.386, "PBEsol": 0.331, "LAK": 0.399}, {"member": "CoAl (CsCl type)"}, {"member": "Ir (fcc)", "note": "In the transmission's longer slab r²SCAN leaves a force of 0.10 eV/Å on a relaxed atom.", "r²SCAN": 0.546, "PBEsol": 0.534, "LAK": 0.576, "PBEsol+SOC": 0.566}, {"member": "IrAl (CsCl type)", "note": "In r²SCAN, PBEsol, LAK and PBEsol+SOC: a crystal's potential in the slab strays from its bulk's by over 0.15 eV somewhere, so the slab may be too short. In the transmission's longer slab r²SCAN leaves a force of 0.23 eV/Å on a relaxed atom.", "r²SCAN": 8.24, "PBEsol": 7.25, "LAK": 9.92, "PBEsol+SOC": 8.03}, {"member": "Mo (bcc)", "note": "In the transmission's longer slab r²SCAN leaves a force of 0.11 eV/Å on a relaxed atom.", "r²SCAN": 0.795, "PBEsol": 0.763, "LAK": 0.835}, {"member": "Rh (fcc)", "r²SCAN": 0.344, "PBEsol": 0.351, "LAK": 0.334}, {"member": "RhAl (CsCl type)", "note": "In the transmission's longer slab r²SCAN leaves a force of 0.12 eV/Å on a relaxed atom.", "r²SCAN": 3.5, "PBEsol": 3.35, "LAK": 3.77}, {"member": "RuAl (CsCl type)", "r²SCAN": 1.18, "PBEsol": 1.1, "LAK": 1.28}, {"member": "Ta (bcc)", "note": "The bicrystal in which it was searched was distorted even in its grains' middles, so thicker grains may have another form.", "r²SCAN": 1.11, "PBEsol": 1.04, "LAK": 1.21, "PBEsol+SOC": 1.05}, {"member": "TiN (rock salt)", "note": "In the transmission's longer slab r²SCAN leaves a force of 0.15 eV/Å on a relaxed atom.", "r²SCAN": 0.994, "PBEsol": 0.98, "LAK": 0.988}, {"member": "W (bcc)", "note": "In the transmission's longer slab r²SCAN leaves a force of 0.11 eV/Å on a relaxed atom.", "r²SCAN": 1.3, "PBEsol": 1.2, "LAK": 1.54, "PBEsol+SOC": 1.42}]}]}